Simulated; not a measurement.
{"formula": "LiBaNpF8", "space_group": "I-4", "property": "band gap", "method": {"name": "HSE06, without phonons or spin–orbit coupling", "program": "dft", "known_error": "We have no test on such magnets, and in our tests on four magnetic dioxides of actinides HSE06 missed the measured gap by 0.3 eV on average."}, "notes": ["The least direct gap is taken within one spin.", "HSE06's band edges were sought on its k-mesh, at points where the ground state's bands lie at or near their edges, and where its own levels pointed to a narrower gap. So a place that symmetry doesn't fix is usually taken from those bands, and is only rough.", "HSE06 with spin–orbit coupling isn't set up here for magnets.", "Spin–orbit coupling, which is left out, splits a partly filled f shell, and may change this gap markedly.", "Coordinates of k are in the reciprocal axes of the conventional cell.", "The remaining notes are on the crystal's structure and ground state.", "A partly filled 5f shell has several states in r²SCAN, and a calculation can end in one that is up to 0.1 eV per atom above the lowest, with another gap and another ranking of the magnetic orders.", "The ground state's moments on neptunium are the spins alone, without the orbital moments that spin–orbit coupling brings. The real moments on neptunium, and their order, may be quite different, or they may vanish.", "r²SCAN puts the filled 5f levels of neptunium too high and the empty ones too low, so the real gap may be much wider than r²SCAN's, as it was by 1.5 to 2 eV in our tests of three dioxides.", "The ground state's two gaps alone don't show whether spin–orbit coupling has inverted the bands.", "r²SCAN can choose the wrong magnetic order, or give one to a crystal that really has none."], "caution": "The crystal's structure or ground state is in some doubt; see the notes after the results.", "structure": {"cell": {"a": 5.251, "c": 12.539}, "sites": [["Li", "2a", 0, 0, 0], ["Ba", "2c", 0, 0.5, 0.25], ["Np", "2b", 0, 0, 0.5], ["F", "8g", 0.1494, 0.2117, 0.6366], ["F", "8g", 0.1794, 0.7211, 0.0608]], "relaxed_in": "r²SCAN", "starting_structure": "a calculated one, made by putting other elements into a structure from the Materials Project or the Crystallography Open Database and relaxing it with the learned potential PET-OMat"}, "values": {"band_gap_eV": 3.08, "gap_type": "indirect", "valence_top_at": "Γ", "conduction_bottom_at": "near k = (0.17, 0.41, 0)", "least_direct_gap_eV": 3.11, "least_direct_gap_at": "near k = (0.11, 0.31, 0)", "band_gap_with_spin_orbit_eV": null}, "ground_state": {"method": "r²SCAN", "program": "dft", "energy_above_hull_meV_per_atom": 35, "band_gap_eV": 0.75, "band_gap_with_spin_orbit_eV": 0.44, "magnetic_order": "ferromagnetic", "kind_of_order_is_decided_in_this_method": false}, "notes_on_the_results": {"notes": ["Both edges belong to the majority spin.", "The remaining notes are on the crystal's structure and ground state.", "The magnetic order is undecided, since the lowest states are too close to rank with confidence."]}, "run_times": {"this_property": ["HSE06 single point with band energies, 2 runs (11 atoms, 4×4×4 k-mesh, bands at 3 k-points, spin-polarised): 80 s to 11 min each on 16 vCPUs.", "PBEsol+U single point, 2 runs (11 atoms, 16 k-points, spin-polarised): 14 to 18 s each on 4 vCPUs (Intel Xeon).", "PBEsol+U search for the lowest filling of the orbitals (11 atoms, 16 k-points, spin-polarised, light settings): 61 s on 4 vCPUs (Intel Xeon).", "Together these used 3.3 vCPU-hours."]}}